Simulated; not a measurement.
{"formula": "Hf7ZrO16", "space_group": "I-4m2", "property": "electronic permittivity and Born charges", "method": {"name": "HSE06 perturbation theory, with the ions held, on the structure from r²SCAN", "program": "dft", "known_error": "In our tests of HSE06 on 19 crystals without moments, the electronic permittivity was typically 2% from the measured one, and at worst 35% too low."}, "notes": ["Those differ slightly, which adds to the error of any difference between the runs, and can by itself fail a check.", "The indices and the reflectance, at normal incidence, hold well below the gap and above the vibrations, and the polarisability is by Clausius and Mossotti's relation. A single permittivity is a mean over directions, and the single index and the reflectance follow from the mean electronic permittivity. The principal indices are listed lowest first, and the birefringence is their spread.", "Tensors have x along a and y in the plane of a and b, and a Born tensor is that of the atom at its site's listed position, with a row for each direction of the field. An element's sites are numbered in the structure's order.", "The structure's stability wasn't tested in HSE06.", "The values leave out spin–orbit coupling.", "The remaining notes are on the crystal's structure and ground state.", "The gap in r²SCAN is typically 20 to 30% too narrow, by our tests."], "caution": "Some of these results are doubtful; see the notes after them.", "values": {"electronic_permittivity": 4.48, "refractive_index": 2.12, "principal_refractive_indices": [2.054, 2.147, 2.147], "birefringence": 0.094, "reflectance_below_the_gap": 0.128, "electronic_polarisability_Å3_per_formula_unit": 34.2, "electronic_permittivity_tensor": [[4.61, 0, 0], [0, 4.61, 0], [0, 0, 4.22]], "born_charges_e": [{"site": "Hf1", "mean": 5.22, "tensor": [[5.43, 0, 0], [0, 5.43, 0], [0, 0, 4.8]]}, {"site": "Hf2", "mean": 5.22, "tensor": [[5.5, 0, 0], [0, 5.42, 0], [0, 0, 4.74]]}, {"site": "Hf3", "mean": 5.22, "tensor": [[5.42, -0.04, -0.02], [-0.04, 5.42, 0.02], [-0.02, 0.02, 4.8]]}, {"site": "Zr", "mean": 5.3, "tensor": [[5.53, 0, 0], [0, 5.53, 0], [0, 0, 4.85]]}, {"site": "O1", "mean": -2.61, "tensor": [[-2.05, 0, -0.01], [0, -3.4, 0], [0, 0, -2.4]]}, {"site": "O2", "mean": -2.6, "tensor": [[-3.38, 0, -0.01], [0, -2.06, 0], [0, 0, -2.38]]}, {"site": "O3", "mean": -2.6, "tensor": [[-2.06, 0, -0.01], [0, -3.35, 0], [-0.01, 0, -2.39]]}, {"site": "O4", "mean": -2.64, "tensor": [[-3.44, 0, 0.02], [0, -2.05, 0], [0.04, 0, -2.41]]}]}, "structure": {"cell": {"a": 7.16, "c": 10.412}, "sites": [["Hf", "2a", 0, 0, 0], ["Hf", "4f", 0, 0.5, 0.0005], ["Hf", "8h", 0.2501, 0.7501, 0.25], ["Zr", "2b", 0, 0, 0.5], ["O", "8i", 0.2484, 0, 0.152], ["O", "8i", 0.2504, 0, 0.9021], ["O", "8i", 0.2503, 0, 0.6521], ["O", "8i", 0.2515, 0, 0.4013]], "relaxed_in": "r²SCAN", "starting_structure": "an ordered model of a disordered alloy, made by putting other elements into a structure from the Materials Project or the Crystallography Open Database and relaxing it with the learned potential PET-OMat"}, "ground_state": {"method": "r²SCAN", "program": "dft", "energy_above_hull_meV_per_atom": 45, "magnetic_order": "none"}, "notes_on_the_results": {"notes": ["The field's k-mesh was a little too coarse. So HSE06's response is corrected by two thirds of the change that r²SCAN shows from that mesh to a converged one, since HSE06's electronic permittivity changed by about that share in our tests. Uncorrected, the mean electronic permittivity is 4.42."]}, "run_times": {"this_property": ["HSE06 single point (24 atoms, 2×2×2 k-mesh): 14 s on 16 vCPUs (AMD EPYC).", "HSE06 DFPT permittivity and Born charges with their ground state (24 atoms, 2×2×2 k-mesh): 5.3 min on 16 vCPUs (AMD EPYC).", "r²SCAN DFPT permittivity and Born charges with their ground state (24 atoms, 2×2×2 k-mesh): 2.9 min on 4 vCPUs (AMD EPYC).", "r²SCAN DFPT permittivity and Born charges with their ground state (24 atoms, 75 k-points, 75-point k-mesh for the density and further k-points of its own for the field's response): 11 s on 16 vCPUs (AMD EPYC).", "Together these used 1.7 vCPU-hours."]}}